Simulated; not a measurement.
{"formula": "Cu6Sn5", "space_group": "C2/c", "property": "barrier to an atom's migration", "of": {"atom": "Cu", "mechanism": "vacancy", "path": "the easiest that leads in all three directions"}, "method": {"name": "r²SCAN in a supercell, on paths from nudged elastic bands in the learned potential PET-MAD", "program": "The DFT code, with UPET 0.3.1 and ASE 3.30 for the paths", "known_error": "For vacancies in eight pure metals in our tests, plain r²SCAN missed measured barriers by 0.12 eV on average."}, "notes": ["The barrier is the least energy, above the lowest form of one isolated vacancy, at which the hops that were found join into one network in three directions. The energy to make the vacancy, its binding to other defects, and zero-point motion are left out.", "The supercell has 66 atoms and repeats every 9.8 Å, with the crystal's lattice held. The vacancy is neutral, since the crystal is a metal.", "The potential's own values, the neighbours at the saddle and the size corrections come from structures that the learned potential PET-MAD relaxed and DFT didn't. The potential was trained on r²SCAN.", "Each energy has its own size correction, for the strain between the defect and its periodic copies, which the potential finds in a cell of 264 atoms.", "An element's sites are numbered in the order in which the structure lists them.", "Fixed settings of the search for hops, unless a run says otherwise: BFGS relaxes the defect's forms to 0.015 eV/Å or for 150 steps, whichever comes first. A band starts with 5 to 9 images between its ends, and has springs of 1 eV/Å² and the improved tangent. FIRE moves it to 0.3 eV/Å or for 25 steps, and then, with its top image climbing and looser limits for the others, to 0.04 eV/Å or for 80 steps. A band that passes a resting place is split there. A top image that hasn't settled is then moved on its own, by BFGS. A hop is given up if its ends relax to other places, if over 0.12 eV/Å is left on its top image, or if an atom jumps over 2.2 Å between images. In a larger cell BFGS relaxes each form and saddle to 0.01 eV/Å or for 110 steps, with a saddle kept from moving along its band. Any band still running 120 minutes into the search is stopped, and so is any relaxation at 180 minutes.", "Fixed settings of DFT's correction of a hop: it takes up to 10 quasi-Newton steps, which start from the potential's force constants and move no atom over 0.2 Å. They end once the next is predicted to change the energy by under 0.02 eV, or 0.06 after the last that is allowed, and that change is added. A saddle whose first forces reach 0.15 eV/Å (rms) is also tested by a step off it, if any step is left.", "The values leave out spin–orbit coupling.", "The remaining notes are on the crystal's structure and ground state.", "r²SCAN puts grey tin, the reference for Sn, about 0.1 eV per atom too far below white tin, the metal (against the real difference in Mehl et al., arXiv:2010.07168). So a metal's formation energy can be about 0.1 eV too high for each Sn atom, as our fit to measured intermetallics also finds, with a wide scatter. That changes its energy above the hull only where elemental Sn is a competing phase."], "values": {"barrier_in_all_three_directions_eV": 1.34, "hops_calculated_in_DFT": [{"between": "Cu2 and Cu1", "length_Å": 2.73, "direction": "in the bc plane", "saddle_above_the_lowest_form_eV": 1.04}, {"between": "Cu3 and Cu4", "length_Å": 2.57, "saddle_above_the_lowest_form_eV": 1.34}], "neighbours_of_the_moving_atom": {"at_the_limiting_saddle": "3 Sn at 2.51 Å, 3 more Sn at 3.21 to 3.34 Å and 4 Cu at 3.39 to 3.81 Å", "nearest_other_atom_there": "Sn at 3.45 Å", "nearest_Sn_there_had_they_not_moved": "2.32 to 2.43 Å", "nearest_Sn_when_it_is_on_its_lattice_site": "6 at 2.68 to 2.81 Å"}, "size_correction_in_the_barrier_eV": 0.01, "by_the_learned_potential_alone": {"barrier_in_all_three_directions_eV": 1.29, "energies_along_the_limiting_hop_without_size_correction_eV": [0.25, 0.49, 1.03, 1.29, 1.08, 0.6, 0.37], "limiting_hop_bows_by_Å": 0.1}}, "structure": {"cell": {"a": 10.985, "b": 7.275, "c": 9.833, "beta": 98.59}, "sites": [["Cu", "4a", 0, 0, 0], ["Cu", "4e", 0, 0.1616, 0.25], ["Cu", "8f", 0.1014, 0.475, 0.2034], ["Cu", "8f", 0.1937, 0.0045, 0.8915], ["Sn", "4e", 0, 0.8012, 0.25], ["Sn", "8f", 0.1081, 0.3373, 0.4707], ["Sn", "8f", 0.2136, 0.1557, 0.143]], "relaxed_in": "r²SCAN", "starting_structure": "a measured one from the Crystallography Open Database"}, "ground_state": {"method": "r²SCAN", "program": "dft", "energy_above_hull_meV_per_atom": 19, "magnetic_order": "none"}, "notes_on_the_results": {"notes": ["As the potential relaxes it, without DFT, the vacancy is lowest at Cu2. It is 0.25 eV higher at Cu3, 0.26 eV higher at Cu1 and 0.37 eV higher at Cu4.", "For the lowest vacancy, the limiting saddle and the other saddle, DFT's energy is that of a structure which the potential relaxed and DFT didn't, since DFT's forces on it were already small. The path also needs 2 other kinds of hop, with lower saddles, which this calculation left to the potential. Only hops between Cu's own sites were tried, though in an alloy a path through another element's may be lower.", "On the potential's vacancy and saddle, r²SCAN found forces of 0.03 eV/Å (rms), so small that the energy to be gained by relaxing was only estimated.", "The easiest path, which crosses the crystal along c, takes 1.04 eV, by a calculation that rests partly on structures which only the potential relaxed.", "In the supercell the potential has 1.06 eV for the saddle that limits its own easiest path, and on the same structures, with no atom moved, a second potential, PET-OMat, has 0.89 eV.", "The search follows a limited number of forms and hops, and can miss a lower path. Of 6 candidate hops, all were followed to a saddle."]}, "run_times": {"this_property": ["The learned potential PET-MAD, relaxations and nudged elastic bands for a vacancy's hops (65 atoms, at least 6 paths, minima and saddles relaxed again with 263 atoms): 2.8 min on 16 vCPUs (AMD EPYC).", "The learned potential PET-MAD, finite-difference Hessian to precondition DFT's steps, 3 runs (65 atoms): 49 to 54 s each on 4 vCPUs (AMD EPYC), summing to 2.6 min.", "r²SCAN single point, 3 runs (65 atoms, 48 k-points): 2.4 to 3.0 min each on 16 vCPUs (AMD EPYC), summing to 8.5 min.", "Together these used 3.2 vCPU-hours."]}}